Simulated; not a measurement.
{"formula": "NdHg2", "space_group": "P6/mmm", "property": "relaxed structure and formation energy", "method": {"name": "r²SCAN", "program": "our DFT code", "known_error": "On compounds of trivalent lanthanides with 4f in the core in our tests, it missed measured volumes by 1.5% and five formation enthalpies by 0.1 eV per atom on average. Its competing phases and elements may have used one too. Put on one zero, their energies agreed within 0.13 meV per atom in nine of ten, but about one magnetic run in fifty ended in another state."}, "notes": ["A learned potential took the relaxation's first steps, and DFT finished it. No distortion of lower symmetry was looked for, except any that an order of spins or orbitals brings, so the crystal may be unstable against one.", "The values with spin–orbit coupling rest on a further run, with no atom moved. All the others leave it out. In our tests on six compounds, our DFT code and VASP differed by 0.01 eV per atom on average in the coupling's effect on the formation energy.", "The hull is built from a list of measured and predicted phases of these elements, in the same method. Most of those were relaxed by a learned potential and then loosely by DFT, which in a few left the potential's cell as it was.", "The states at the Fermi level are averaged over about 0.1 eV.", "The formation energy is relative to double hcp Nd and solid Hg.", "Our list of phases has no other structure of this formula, so none was compared.", "The relaxed crystal is itself among the listed phases, one from the Materials Project.", "Nd is calculated as trivalent, with its 4f electrons held in the core, so their moment and levels are left out. Its PAW file is pslibrary's, regenerated with an added f projector that was set by agreement with VASP.", "Holding 4f in the core leaves false steps in formation energy from one lanthanide to the next. The energy above the hull mostly cancels these steps. A frozen 4f shell overstates the lanthanides' contraction. In our r²SCAN tests against measured cells, insulators' volumes were typically 2% too large with Pr or Nd and 1 to 2% too small with Dy to Tm, against 0.5% too large with Y, La or Lu.", "Its values with spin–orbit coupling are our DFT code's without it, plus the changes that VASP finds in r²SCAN, since our DFT code can't add it with our PAW files that hold 4f electrons in the core."], "values": {"formation_energy_eV_per_atom": -0.54, "energy_above_hull_meV_per_atom": 0, "band_gap_eV": 0.0, "states_at_fermi_level_per_eV_per_atom": 0.67, "unenhanced_sommerfeld_coefficient_mJ_per_K2_per_mol_of_atoms": 1.58, "density_g_per_cm3": 11.92, "volume_Å3_per_atom": 25.32, "magnetic_order_without_4f_moments": "none", "formation_energy_with_spin_orbit_eV_per_atom": -0.569, "band_gap_with_spin_orbit_eV": 0.0, "dimensions_of_bonding": 3, "is_polar": false, "nearest_neighbours_Å": {"Hg–Hg": 2.86, "Nd–Hg": 3.37}, "neighbours": {"Nd": "12 Hg at 3.37 Å and 2 Nd at 3.58 Å", "Hg": "3 Hg at 2.86 Å and 6 Nd at 3.37 Å"}, "lowest_mixture_of_other_formulas": [{"formula": "NdHg3", "space_group": "P6_3/mmc", "share_of_atoms": 0.533, "formation_energy_eV_per_atom": -0.478, "structure_is_from": "the Materials Project"}, {"formula": "Nd3Hg4", "space_group": "R-3", "share_of_atoms": 0.467, "formation_energy_eV_per_atom": -0.577, "structure_is_by_analogy": true}], "energy_above_that_mixture_meV_per_atom": -15}, "measured": ["Measured at an unlisted temperature, in space group P-3m1: a = 4.904 Å and c = 3.520 Å (Iandelli and Palenzona, Journal of the Less-Common Metals 15, 273, 1968; COD 1523874). The relaxed volume is 3.6% larger. The relaxed crystal is more symmetric than the measured one: its cell's shape differs by strains of up to 0.4%, and its atoms are displaced by up to 0.14 Å.", "Measured on NdHg2 (P-3m1): volume 24.44 Å³/atom (diffraction)."], "structure": {"cell": {"a": 4.952, "c": 3.577}, "sites": [["Nd", "1a", 0, 0, 0], ["Hg", "2d", "1/3", "2/3", 0.5]], "relaxed_in": "r²SCAN", "before_relaxation": {"source": "a measured one from the Crystallography Open Database", "space_group": "P-3m1", "cell": {"a": 4.904, "c": 3.52}, "sites": [["Nd", "1a", 0, 0, 0], ["Hg", "2d", "1/3", "2/3", 0.46]]}}, "notes_on_the_results": {"notes": ["The crystal's relaxation began in space group P-3m1 with 3 atoms in the primitive cell, and ended within 0.03 Å of the higher symmetry of space group P6/mmm.", "No lower state came from starting with parallel or opposed spins."]}, "run_times": {"relaxation_and_ground_state": ["Our DFT code, r²SCAN single point, 7 runs: from 6 s (3 atoms, 704 k-points, light settings) to 16 s (6 atoms, 384 k-points, spin-polarised, light settings) on 4 vCPUs (AMD EPYC), summing to 69 s.", "Our DFT code, r²SCAN single point, 2 runs (6 atoms, spin-polarised, light settings): 7 s (352 k-points) and 7 s (384 k-points) on 16 vCPUs (AMD EPYC).", "Our DFT code, r²SCAN relaxation (3 atoms, 576 k-points, 6 steps): 6 s on 4 vCPUs (AMD EPYC).", "Our DFT code, r²SCAN relaxation (3 atoms, 3,087 k-points, 5 steps): 7 s on 16 vCPUs (AMD EPYC).", "Our DFT code, r²SCAN single point with band energies (3 atoms, 704 k-points, bands at 326 k-points): 14 s on 4 vCPUs (AMD EPYC)."]}}